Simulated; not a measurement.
{"formula": "HgPdS2", "space_group": "C2/c", "property": "refractive index and optical absorption", "method": {"name": "r²SCAN+rVV10 by independent particles, moved to HSE06's gap, without excitons, local fields, phonons or spin–orbit coupling", "program": "dft", "known_error": "In our tests on 54 crystals with direct gaps over 1.2 eV, it missed the refractive index measured below the gap by 3% on average, while Abbe numbers were about a quarter too high, and absorption near the edge was often only half the measured."}, "notes": ["Local fields would lower the index and the absorption most for light polarised perpendicular to its layers. In our tests on four layered semiconductors, that index less the one within the layers was 0.2 to 0.6 too high, so a large birefringence may be half the real one, and a small one many times too small or of the wrong sign. If p, d or f levels of Hg form a band edge, spin–orbit coupling mixes them, which can brighten a weak or forbidden transition, though not one that parity forbids, and can shrink the spread between polarisations.", "The onsets share the error of HSE06's gap. In our tests on nine compounds of Pd, Pt or Ir without moments, none an oxide, fluoride or chloride, HSE06 missed the measured gap by 0.3 eV on average, either way.", "Coordinates of k are in the reciprocal axes of the conventional cell.", "The remaining notes are on the crystal's structure and ground state.", "The gap in r²SCAN+rVV10 is typically 20 to 30% too narrow, by our tests."], "values": {"refractive_index_at_long_wavelengths": 2.73, "electronic_permittivity": 7.47, "refractive_index_at_589_nm": 3.06, "refractive_index_at_589_nm_by_polarisation": {"at 33° from a": 2.8, "along b": 3.13, "at 49° from c": 3.24}, "birefringence_at_long_wavelengths": 0.263, "birefringence_at_589_nm": 0.436, "abbe_number": null, "onset_of_direct_absorption_at_1_per_μm_eV": 2.51, "onset_above_band_gap_eV": 0.6, "onset_of_direct_absorption_at_10_per_μm_eV": 2.87, "direct_absorption_at_589_nm_per_μm": 0, "efficiency_of_an_ideal_solar_cell_0.5_μm_thick_by_direct_absorption_percent": 9.1}, "structure": {"cell": {"a": 5.58, "b": 11.936, "c": 5.942, "beta": 106.15}, "sites": [["Hg", "4e", 0, 0.1097, 0.25], ["Pd", "4e", 0, 0.7501, 0.25], ["S", "8f", 0.2562, 0.1172, 0.993]], "relaxed_in": "r²SCAN+rVV10", "starting_structure": "a calculated one from the Alexandria database"}, "ground_state": {"method": "r²SCAN+rVV10", "program": "dft", "energy_above_hull_meV_per_atom": 66, "magnetic_order": "none"}, "notes_on_the_results": {"notes": ["Every transition is moved up by 0.92 eV, which makes the least direct gap 2.44 eV, as in HSE06. The band gap in HSE06 is 1.90 eV, and without phonons nothing is absorbed between the two.", "The transition across r²SCAN+rVV10's least direct gap, at a point near k = (0.22, 1, 0.33), is weak: its Kane energy 2|p|²/m is 0.05 eV, as a mean over polarisations. The first transition at that point whose mean Kane energy is 1 eV or more lies 0.11 eV higher.", "Some polarisation reaches 1 per μm at 2.48 eV, and at 2.75 eV all of them do, a spread of 0.26 eV. The first polarisation lies along b and the last at 20° from c, 90° apart.", "Up to 9 eV, the mean ε₂, smoothed by 0.1 eV, has peaks of 11 at 3.6 eV, 8.6 at 5.7 eV and 6.6 at 7.3 eV.", "The mean index rises by 0.4752 from 656 to 486 nm, for an Abbe number of 4.3, which doesn't count, since the crystal absorbs at or near those wavelengths.", "Sunlight (AM1.5G) offers 16.9 mA/cm² above the band gap of 1.90 eV, of which a film 500 nm thick on a mirror, with no reflection at its front, absorbs 6.2 by direct transitions. With only the radiative loss of a perfect absorber with that gap, a film's efficiency would be 9.1%. With so indirect a gap a real film also absorbs with a phonon's help, as silicon does, and could be far more efficient."]}, "run_times": {"this_property": ["HSE06 single point with band energies (8 atoms, 90 k-points, bands at 7 k-points): 18 s on 16 vCPUs (AMD EPYC).", "r²SCAN+rVV10 single point with independent-particle optics (8 atoms, 96 k-points, 48-point k-mesh for the optics, 96 bands, k·p interpolation between the k-points): 52 s on 4 vCPUs (AMD EPYC).", "r²SCAN+rVV10 single point with independent-particle optics (8 atoms, 96 k-points, 1 k-point for the optics, 25 empty bands): 20 s on 4 vCPUs (AMD EPYC).", "Together these used 9.6 vCPU-minutes."]}}